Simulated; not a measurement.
{"formula": "NaHSe2", "space_group": "P1", "property": "effective masses", "method": {"name": "r²SCAN without spin–orbit coupling or phonons, as the bare bands' conductivity masses, averaged over each edge's carriers at 300 K", "program": "The DFT code and BoltzTraP2 26.3.1", "known_error": "In our tests against HSE06 with spin–orbit coupling, r²SCAN's mean masses were 8% off for the electrons of 12 semiconductors and 13% off for the holes of nine, which were mostly too light."}, "notes": ["A carrier's mass is the harmonic mean over directions.", "The distance to the next band is the least at one k-point, among the states within 0.1 eV of the edge.", "Values are capped at 50 mₑ. A heavier mass is only rough, and the interpolation's noise can make it far too light.", "Coordinates of k are in the reciprocal axes of the conventional cell.", "The remaining notes are on the crystal's structure and ground state.", "The gap in r²SCAN is typically 20 to 30% too narrow, by our tests."], "caution": "The crystal's structure or ground state is in some doubt; see the notes after the results.", "values": {"electron_mass_mₑ": 0.37, "electron_masses_by_direction_mₑ": {"at 3° from a": 0.13, "at 4° from the normal to the ac plane": 3.2, "normal to the ab plane": "over 50"}, "electron_density_of_states_mass_mₑ": 2.8, "effective_density_of_conduction_states_at_300_K_per_cm3": 1.2e+20, "conduction_bottom_at": "near k = (0.49, 0.06, −0.46)", "distance_to_the_next_conduction_band_eV": 0.03, "hole_mass_mₑ": 0.68, "hole_masses_by_direction_mₑ": {"at 4° from a": 0.25, "at 18° from the normal to the ac plane": 3.5, "at 17° from c": 12}, "hole_density_of_states_mass_mₑ": 2.5, "effective_density_of_valence_states_at_300_K_per_cm3": 9.8e+19, "valence_top_at": "near k = (0.49, 0.06, −0.46)", "distance_to_the_next_valence_band_eV": 0.05}, "structure": {"cell": {"a": 5.419, "b": 5.541, "c": 9.776, "alpha": 92.1, "beta": 88.23, "gamma": 72.23}, "sites": [["Na", "1a", 0, 0, 0], ["Na", "1a", 0.2237, 0.4822, 0.6629], ["Na", "1a", 0.7262, 0.648, 0.3188], ["H", "1a", 0.3645, 0.3013, 0.192], ["H", "1a", 0.6594, 0.6201, 0.8496], ["H", "1a", 0.8679, 0.0824, 0.553], ["Se", "1a", 0.1823, 0.4464, 0.9626], ["Se", "1a", 0.4355, 0.215, 0.3324], ["Se", "1a", 0.6756, 0.6647, 0.6177], ["Se", "1a", 0.7164, 0.5683, 0.998], ["Se", "1a", 0.7371, 0.0584, 0.6871], ["Se", "1a", 0.9044, 0.095, 0.3019]], "relaxed_in": "r²SCAN", "starting_structure": "a calculated one from the Alexandria database"}, "ground_state": {"method": "r²SCAN", "program": "dft", "energy_above_hull_meV_per_atom": 72, "magnetic_order": "none"}, "notes_on_the_results": {"notes": ["Electrons, whose edge lies at a point near k = (0.49, 0.06, −0.46): 0.13 mₑ at 3° from a, 3.21 at 4° from the normal to the ac plane and 240 normal to the ab plane, with a harmonic mean of 0.37. Their density-of-states mass, with all bands and valleys, is 2.76 mₑ. At the edge's own wavevector, the next band lies 0.09 eV higher. Among the states within 0.1 eV of the edge, that vertical distance falls to about 0.03 eV.", "The remaining notes are on the crystal's structure and ground state.", "The crystal's relaxation moved far from the starting structure."]}, "run_times": {"this_property": ["r²SCAN single point with band energies, 5 runs (12 atoms, 32 k-points): from 12 s to 91 s (both of those: bands at 320 k-points) on 16 vCPUs, summing to 3.1 min.", "r²SCAN single point with band energies (12 atoms, 32 k-points, bands at 1 k-point): 15 s on 4 vCPUs (Intel Xeon).", "BoltzTraP2, band interpolation and Boltzmann transport (12 atoms, 6 bands, 654 irreducible k-points): 13 s on 4 vCPUs (AMD EPYC).", "Together these used 51 vCPU-minutes."]}}